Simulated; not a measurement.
{"formula": "Li4V2(HPO4)3(PO4)", "space_group": "P1", "property": "relaxed structure and formation energy", "method": {"name": "r²SCAN+U (U = 1 eV on V)", "program": "dft", "known_error": "On oxides and halides with a U in our tests, it missed measured formation enthalpies by 0.03 eV per atom and volumes by 1% on average. Its competing phases and elements may have used any of our builds. Put on one zero, their energies agreed within 0.13 meV per atom in nine of ten, but about one magnetic run in fifty ended in another state."}, "notes": ["DFT took every step of the relaxation. No distortion of lower symmetry was looked for, except any that an order of spins or orbitals brings, so the crystal may be unstable against one.", "The hull is built from a list of measured and predicted phases of these elements, in the same method. Most of those were relaxed by a learned potential and then loosely by DFT, which in a few left the potential's cell as it was.", "The energies of the metals with a U, and of O₂, F₂ and Cl₂, each have a shift that is fitted to measured formation enthalpies.", "The states at the Fermi level are averaged over about 0.1 eV.", "A label such as Li1 counts that element's sites, in the structure's order.", "The formation energy is relative to bcc Li, V's fitted energy, H₂ molecules, black P (measured enthalpies usually start from red P or else from white P, which lies higher) and O₂'s fitted energy.", "r²SCAN+U can choose the wrong magnetic order, or give one to a crystal that really has none."], "caution": "Some of these results are doubtful; see the notes after them.", "values": {"formation_energy_eV_per_atom": -2.35, "energy_above_hull_meV_per_atom": 23, "band_gap_eV": 0.0, "states_at_fermi_level_per_eV_per_atom": 0.3, "unenhanced_sommerfeld_coefficient_mJ_per_K2_per_mol_of_atoms": 0.72, "density_g_per_cm3": 2.9, "volume_Å3_per_atom": 10.13, "magnetic_order": "ferromagnetic", "kind_of_order_is_decided_in_this_method": false, "net_moment_μB_per_formula_unit": 5.0, "dimensions_of_bonding": 3, "is_polar": true, "nearest_neighbours_Å": {"H–O": 0.97, "P–O": 1.51, "Li–O": 1.91, "V–O": 2.02}, "neighbours": {"Li1 and Li2": "5 O (4 at 1.95 to 2.02 and 1 at 2.28 to 2.39 Å)", "Li3": "5 O (4 at 1.92 to 2.12 and 1 at 2.66 Å) [1 more O at 2.77 Å]", "Li4": "4 O at 1.91 to 2.02 Å [LiO₄, with angles of 90 to 124°]", "V1": "6 O at 2.09 to 2.12 Å [VO₆ octahedron, angles 80 to 101°]", "V2": "6 O at 2.02 to 2.07 Å [VO₆ octahedron, angles 82 to 99°]", "H1": "1 O at 0.97 Å, facing 1 O at 1.99 Å (O–H···O 133°)", "H2": "1 O at 0.97 Å, facing 1 O at 2.41 Å (O–H···O 167°)", "H3": "1 O at 1.04 Å, facing 1 O at 1.48 Å (O–H···O 174°)", "P1, P2, P3 and P4": "4 O at 1.51 to 1.63 Å", "O1, O2, O3, O4, O7, O8, O9, O10, O11, O12, O15 and O16": "1 P at 1.51 to 1.55 Å, 1 Li at 1.91 to 2.02 Å and 1 V at 2.02 to 2.12 Å", "O5": "1 H at 0.97 Å, 1 P at 1.63 Å and 1 Li at 2.12 Å", "O6 and O13": "1 H at 0.97 to 1.04 Å, 1 P at 1.58 to 1.62 Å and 2 Li (1 at 2.01 to 2.02 and 1 at 2.39 to 2.66 Å)", "O14": "1 H at 1.48 Å (bonded to another atom), 1 P at 1.53 Å and 2 Li at 1.95 and 2.28 Å"}, "shortest_distances_of_other_pairs_Å": {"Li–P": 2.65, "Li–V": 2.97, "Li–Li": 3.17}, "lowest_mixture_of_other_formulas": [{"formula": "Li2V(HPO4)(PO4)", "space_group": "P2_1", "share_of_atoms": 0.966, "formation_energy_eV_per_atom": -2.458, "structure_is_from": "the Materials Project"}, {"formula": "H2", "share_of_atoms": 0.035}], "energy_above_that_mixture_meV_per_atom": 23}, "structure": {"cell": {"a": 4.878, "b": 7.56, "c": 8.187, "alpha": 90.83, "beta": 91.06, "gamma": 103.16}, "sites": [["Li", "1a", 0, 0, 0], ["Li", "1a", 0.215, 0.3095, 0.7447], ["Li", "1a", 0.498, 0.4662, 0.2203], ["Li", "1a", 0.7403, 0.8342, 0.5241], ["V", "1a", 0.1117, 0.1522, 0.371], ["V", "1a", 0.6183, 0.6503, 0.8734], ["H", "1a", 0.0677, 0.6398, 0.4587], ["H", "1a", 0.1607, 0.6488, 0.227], ["H", "1a", 0.578, 0.1359, 0.8584], ["P", "1a", 0.2446, 0.9122, 0.7194], ["P", "1a", 0.49, 0.8957, 0.2055], ["P", "1a", 0.7332, 0.4092, 0.5364], ["P", "1a", 0.989, 0.3856, 0.021], ["O", "1a", 0.0984, 0.3448, 0.1901], ["O", "1a", 0.1334, 0.9612, 0.5554], ["O", "1a", 0.2354, 0.4931, 0.922], ["O", "1a", 0.2605, 1.0003, 0.1858], ["O", "1a", 0.3429, 0.6984, 0.2797], ["O", "1a", 0.3728, 0.0974, 0.8135], ["O", "1a", 0.468, 0.8008, 0.6971], ["O", "1a", 0.5093, 0.3224, 0.4111], ["O", "1a", 0.6097, 0.4503, 0.6974], ["O", "1a", 0.6146, 0.8541, 0.0448], ["O", "1a", 0.7123, 0.9742, 0.3342], ["O", "1a", 0.7744, 0.5064, 0.0477], ["O", "1a", 0.8635, 0.6064, 0.4593], ["O", "1a", 0.8653, 0.2093, 0.9255], ["O", "1a", 0.9701, 0.3102, 0.5539], ["O", "1a", 1.0048, 0.8149, 0.8254]], "relaxed_in": "r²SCAN+U (U = 1 eV on V)", "before_relaxation": {"source": "a calculated one from the Materials Project", "space_group": "P1", "cell": {"a": 4.952, "b": 7.714, "c": 8.35, "alpha": 91, "beta": 90.75, "gamma": 102.04}, "sites": [["Li", "1a", 0, 0, 0], ["Li", "1a", 0.1944, 0.2993, 0.7537], ["Li", "1a", 0.4857, 0.4653, 0.2256], ["Li", "1a", 0.7333, 0.8253, 0.5168], ["V", "1a", 0.1075, 0.1488, 0.3729], ["V", "1a", 0.6111, 0.6431, 0.8764], ["H", "1a", 0.0678, 0.6066, 0.4718], ["H", "1a", 0.1483, 0.6751, 0.2529], ["H", "1a", 0.5528, 0.1159, 0.8549], ["P", "1a", 0.2318, 0.8969, 0.7188], ["P", "1a", 0.4915, 0.8938, 0.2006], ["P", "1a", 0.7204, 0.4005, 0.5458], ["P", "1a", 0.9876, 0.3889, 0.0276], ["O", "1a", 0.0883, 0.3557, 0.1978], ["O", "1a", 0.1277, 0.9429, 0.5555], ["O", "1a", 0.2344, 0.4916, 0.9284], ["O", "1a", 0.2688, 0.9999, 0.1767], ["O", "1a", 0.3461, 0.7046, 0.2798], ["O", "1a", 0.3571, 0.0816, 0.8105], ["O", "1a", 0.4566, 0.7864, 0.7008], ["O", "1a", 0.5011, 0.3236, 0.4202], ["O", "1a", 0.5903, 0.4465, 0.7033], ["O", "1a", 0.6173, 0.8468, 0.0422], ["O", "1a", 0.7141, 0.9695, 0.3256], ["O", "1a", 0.7692, 0.5101, 0.0472], ["O", "1a", 0.8667, 0.5912, 0.4703], ["O", "1a", 0.8696, 0.2139, 0.9341], ["O", "1a", 0.945, 0.2956, 0.5696], ["O", "1a", 0.9936, 0.8067, 0.824]]}}, "notes_on_the_results": {"notes": ["Through their 5 O, Li1 and Li2 each share edges with 1 Li, 1 V and 1 P, and corners with 1 V and 3 P. Through its 5 O, Li3 shares edges with 1 V and 1 P, and corners with 1 Li (Li–O–Li 103°), 1 V and 3 P. Through its 4 O, Li4 shares an edge with 1 V, and corners with 1 Li (Li–O–Li 103°), 1 V and 4 P. Through its 6 O, each V shares edges with 2 Li, and corners with 2 Li and 6 P. Through their 4 O, P1, P3 and P4 each share an edge with 1 Li, and corners with 3 Li and 3 V. Through its 4 O, P2 shares corners with 4 Li and 3 V.", "No other structure of this formula was found to lie lower.", "The magnetic order is undecided, since the lowest states are too close to rank with confidence.", "Occupations of the d shells' natural orbitals, out of 1 for each spin, with U = 1 eV on V: V1, majority 0.99 × 2, 0.74, 0.15, 0.14 and minority 0.13, 0.12, 0.05, 0.04, 0.03; V2, majority 0.99 × 2, 0.39, 0.20, 0.17 and minority 0.17, 0.15, 0.07, 0.05 × 2.", "The electrons with a U may settle in several states, and this is the lowest that a search found in this cell.", "Any gap is under 0.05 eV. Its Fermi level lies about 0.1 eV above a gap of about 0.4 eV, with 1 electron between them for every 29 atoms, and about 0.1 eV below a gap of about 2.4 eV, with 1 hole between them for every 29 atoms. A functional without exact exchange, or a high symmetry, can spread out a carrier that the real crystal traps.", "The crystal comes out as a metal with its U, which suits insulators: a U favours moments, and an order of charges or orbitals that would open a gap can be missed."]}, "run_times": {"relaxation_and_ground_state": ["The learned potential PET-OMat, first guess at the structure, which DFT may not use (29 atoms): 13 s on 4 vCPUs (Intel Xeon).", "r²SCAN+U single point, 23 runs: from 24 s (29 atoms, 20 k-points, spin-polarised, light settings) to 5.9 min (29 atoms, 72 k-points, spin-polarised, light settings) on 4 vCPUs, summing to 36 min.", "r²SCAN+U single point, 23 runs (spin-polarised): from 23 s (58 atoms, 36 k-points, light settings) to 7.1 min (58 atoms, 160 k-points) on 16 vCPUs, summing to 34 min.", "r²SCAN+U single point, 3 runs (58 atoms, spin-polarised): from 5 s (36 k-points, light settings) to 10 s (160 k-points) on one H100 GPU, summing to 21 s.", "r²SCAN+U search for the lowest filling of the orbitals, 4 runs (29 atoms, 12 k-points, spin-polarised, light settings): 60 s to 2.8 min each on 4 vCPUs, summing to 7.2 min.", "r²SCAN+U relaxation, 3 runs (29 atoms, spin-polarised): from 58 s (60 k-points, 10 steps) to 7.4 min (144 k-points, 16 steps) on 16 vCPUs, summing to 9.7 min.", "r²SCAN+U relaxation, 3 runs (spin-polarised): from 7 s (29 atoms, 36 k-points, 9 steps) to 28 s (58 atoms, 160 k-points, 6 steps) on one H100 GPU, summing to 46 s.", "r²SCAN+U single point, 4 runs (29 atoms, spin-polarised, light settings): from 62 s (20 k-points) to 3.7 min (72 k-points) on 4 vCPUs (Intel Xeon), summing to 10 min.", "r²SCAN+U single point, 11 runs (spin-polarised): from 39 s (29 atoms, 72 k-points, light settings) to 42 min (58 atoms, 160 k-points) on 16 vCPUs, summing to 94 min.", "r²SCAN+U relaxation, with its SCF unconverged (58 atoms, 72 k-points, spin-polarised): 13 min on 16 vCPUs (AMD EPYC).", "r²SCAN+U relaxation (58 atoms, 72 k-points, spin-polarised, 6 steps): 7.7 min on one H100 GPU.", "r²SCAN+U single point with band energies (29 atoms, 320 k-points, bands at 387 k-points, spin-polarised): 5.2 min on 16 vCPUs (Intel Xeon).", "r²SCAN+U single point with band energies (29 atoms, 320 k-points, bands at 29 k-points, spin-polarised): 7 s on one H100 GPU.", "Together these used 45 vCPU-hours and 9.0 min of an H100."]}}